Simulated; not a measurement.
{"formula": "Pd3Cu2As", "space_group": "Cmmm", "property": "optical response and colour of a metal", "method": {"name": "r²SCAN", "program": "dft", "known_error": "In our tests on 21 metals, its reflectance near 633 nm missed the measured one by 4 percentage points in the median, but by 19 to 28 in copper, TiN and AuAl₂, and in an earlier test by 38 in VN."}, "notes": ["The spectrum is that of independent particles, without local fields or spin–orbit coupling. The free electrons' damping isn't calculated, but taken as 0.1 eV. The transitions between bands are smeared by 0.1 eV, and their lifetimes, which would smooth peaks and dips, are left out.", "A reflectance is a flat surface's at normal incidence, and the colour is that of its mirror reflection in daylight. They and ε are means over polarisations. The film is free-standing and has that mean ε, and the sunlight is AM1.5G. The sphere is far smaller than the wavelength, and a value for a range is a mean over photon energy.", "r²SCAN puts the filled d bands of Cu too high, so any transitions from them begin too low, in a true metal by some tenths of an eV.", "The lowest plasmon is taken as the first energy at which ε₁ rises through zero with an ε₂ under 2, or under 5 if that zero is sharp."], "structure": {"cell": {"a": 4.406, "b": 13.501, "c": 5.656}, "sites": [["Pd", "4k", 0, 0, 0.2476], ["Pd", "8n", 0, 0.3338, 0.2499], ["Cu", "2b", 0.5, 0, 0], ["Cu", "2c", 0.5, 0, 0.5], ["Cu", "4i", 0, 0.1671, 0], ["As", "4j", 0, 0.1544, 0.5]], "relaxed_in": "r²SCAN", "starting_structure": "a calculated one from the Alexandria database"}, "values": {"unscreened_plasma_energy_of_free_electrons_eV": 4.08, "least_unscreened_plasma_energy_over_polarisations_eV": 3.64, "polarisation_of_plasmon_and_onset": "along a", "lowest_plasmon_eV": null, "interband_onset_eV": null, "reflectance_percent": {"450 nm": 54, "550 nm": 60, "633 nm": 63, "650 nm": 63}, "permittivity_at_633_nm": {"ε1": -8.6, "ε2": 20}, "interband_ε2": {"0.5 eV": 80, "0.75 eV": 70, "1 eV": 46, "1.25 eV": 33, "1.5 eV": 27, "2 eV": 19, "3 eV": 11, "5 eV": 6.7}, "plasmonic_quality_−ε1/ε2_at_633_nm": 0.43, "colour_CIELAB": {"L*": 82, "a*": 0, "b*": 5, "C*": 5}, "sunlight_absorbed_by_an_opaque_piece_percent": 36, "daylight_through_a_10_nm_film_percent": 25, "width_of_hyperbolic_range_eV": 0.0, "absorption_of_a_small_sphere_in_water_um2_per_um3": {"400 to 700 nm": 18, "700 to 1350 nm": 4.6}, "mean_interband_ε2_from_800_to_2500_nm": 49}, "ground_state": {"method": "r²SCAN", "program": "dft", "energy_above_hull_meV_per_atom": 76, "magnetic_order": "none"}, "notes_on_the_results": {"notes": ["The free electrons' plasma energy is 4.08 eV (4.4 along a, 3.6 along b and 4.2 along c). The plasmon is given for light polarised along a, where the crystal conducts best. That polarisation's ε₁ first rises through zero at 8.67 eV, but with an ε₂ of 3.4 that is too damped to count as a plasmon. With such a loss a zero counts only if its width is under a fifth of its energy, and this one's width is 6.66 eV. That polarisation has no plasmon up to 24 eV.", "For light polarised along a, the ε₂ of the transitions between bands is already over 1 at 0.3 eV, the lowest energy that is looked at, so no onset is given.", "At 633 nm, by axis, ε is −11 + 20i along a, −13 + 22i along b and −1.2 + 18i along c. Depending on the polarisation, it reflects 66% along a, 69% along b and 53% along c, a contrast of 16 points.", "The absorption of a small sphere of it in water has no strong, clear peak between 0.5 and 5 eV, but rises to 68 μm² per μm³ by 5 eV. The sphere's plasmon needs ε₁ near −3.5 and a small ε₂.", "From 6.32 eV to 8 eV, the highest that is looked at, ε₁ is negative for one polarisation and positive for another, and that is the widest of several such stretches. But to count as hyperbolic it has to be larger in size than ε₂ in both, and no such range is 0.05 eV wide. Within that stretch it comes nearest at 7.00 eV, where ε is −0.68 + 4.2i along a, −0.52 + 4.2i along b and 0.41 + 4.8i along c."]}, "run_times": {"this_property": ["r²SCAN single point with independent-particle optics (12 atoms, 420 k-points, 210-point k-mesh for the optics, 192 bands, k·p interpolation between the k-points): 6.3 min on 4 vCPUs (Intel Xeon)."]}}